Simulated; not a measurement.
{"formula": "CaAl4O7", "space_group": "C2/c", "property": "surface energy and band edges", "of": {"face": "(2 0 -1)", "termination": "Al, with 2 O at 0.12 Å beneath it as cut"}, "method": {"name": "r²SCAN on a slab, with HSE06 for the band edges that are marked so", "program": "dft", "known_error": "In our tests on ten faces, ionisation energies were on average 0.4 eV off in HSE06 and 0.8 in r²SCAN, and up to 1.1 and 1.7 too low (MgO), and seven faces' affinities 0.3 and 0.4 eV off on average, and up to 0.9 and 1.2; the surface energy is untested."}, "notes": ["The band edges are the crystal's own, and leave out the face's states in the gap.", "The cut breaks 8.7 Al–O (1.74 to 2.09 Å) and 2.9 Ca–O (2.31 Å) bonds per nm², for the two new faces together.", "The slab is bare and stoichiometric. A learned potential (PET-OMat) chose its cut and starting positions, from which r²SCAN relaxed it, with its middle held. A reconstruction may have been missed.", "The remaining notes are on the crystal's structure and ground state.", "A crystal with this formula and space group has been made, but this one began from another, predicted structure, and needn't have the same arrangement of atoms.", "The gap in r²SCAN is typically 20 to 30% too narrow, by our tests."], "values": {"surface_energy_J_per_m2": 1.23, "ionisation_energy_eV": 7.1, "electron_affinity_eV": 1.99, "ionisation_energy_hse06_eV": 7.89, "electron_affinity_hse06_eV": 1.72, "gap_at_face_eV": 3.73, "filled_surface_states_above_valence_top_eV": 1.25, "empty_surface_states_below_conduction_bottom_eV": 0.12, "tensile_surface_stress_averaged_over_directions_N_per_m": 0.8, "outer_atoms_move_out_from_slab_middle_A": {"Al": -0.39}}, "structure": {"cell": {"a": 12.647, "b": 9.104, "c": 5.207, "beta": 98.29}, "sites": [["Ca", "4e", 0, 0.1456, 0.25], ["Al", "8f", 0.1099, 0.4414, 0.5077], ["Al", "8f", 0.1704, 0.0938, 0.7213], ["O", "4e", 0, 0.4954, 0.25], ["O", "8f", 0.1147, 0.041, -0.0057], ["O", "8f", 0.1167, 0.2557, 0.5839], ["O", "8f", 0.1908, 0.4416, 0.2343]], "relaxed_in": "r²SCAN", "starting_structure": "a calculated one from the Open Quantum Materials Database", "slab": {"atoms": 120, "thickness_A": 21.5, "surface_cell": {"a": 8.85, "b": 8.85, "gamma": 118.1}}}, "ground_state": {"method": "r²SCAN", "program": "dft", "energy_above_hull_meV_per_atom": 52, "magnetic_order": "none"}, "notes_on_the_results": {"notes": ["The remaining notes are on the crystal's structure and ground state.", "Another structure of this formula, a measured one (COD 3500014) in space group C2/c too but with its atoms arranged differently, lies 49 meV per atom below the crystal."]}, "run_times": {"this_property": ["The learned potential PET-OMat, first guess at the structure, which DFT may not use (24 atoms): 13 s on 4 vCPUs (AMD EPYC).", "The learned potential PET-OMat, screening and relaxations of candidate slabs, 4 runs: from 3.4 min (at most 128 atoms, 1 face) to 7.7 min (at most 128 atoms, 13 faces) on 16 vCPUs, summing to 19 min.", "r²SCAN relaxation in a fixed cell, 6 runs (cell with vacuum): from 20 s (72 atoms, 4 k-points, 5 steps) to 49 s (72 atoms, 12 k-points, 7 steps) on 16 vCPUs (AMD EPYC), summing to 3.4 min.", "r²SCAN single point, 10 runs (cell with vacuum): from 12 s (48 atoms, 6 k-points) to 35 s (120 atoms, 9 k-points) on 16 vCPUs (AMD EPYC), summing to 3.6 min.", "r²SCAN single point, 3 runs (24 atoms): from 11 s (54 k-points) to 21 s (48 k-points) on 4 vCPUs (AMD EPYC), summing to 46 s.", "r²SCAN single point with band energies, 3 runs (cell with vacuum): from 45 s (72 atoms, 12 k-points, bands at 22 k-points) to 2.0 min (120 atoms, 9 k-points, bands at 20 k-points) on 16 vCPUs (AMD EPYC), summing to 4.1 min.", "r²SCAN single point with band energies, 2 runs (24 atoms, bands at 1 k-point): 9 s (24 k-points) and 10 s (36 k-points) on 4 vCPUs (AMD EPYC).", "HSE06 single point with band energies (24 atoms, 24 k-points, bands at 1 k-point): 16 s on 16 vCPUs (AMD EPYC).", "HSE06 single point, 3 runs (cell with vacuum): from 48 s (48 atoms, 6 k-points) to 63 s (72 atoms, 4 k-points) on 16 vCPUs (AMD EPYC), summing to 2.7 min.", "Together these used 8.9 vCPU-hours.", "These runs were for 3 cuts of its faces together."]}}